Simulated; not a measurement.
{"formula": "HgAuSe", "space_group": "C2/m", "property": "one free layer's structure and bands, and the energy to peel it off the crystal", "method": {"name": "r²SCAN+rVV10, with HSE06 for the gap that is marked so", "program": "dft", "known_error": "In our tests its exfoliation energies lay within the wide scatter of measurements for three crystals and 35% under the one measurement for a fourth, the gaps of 11 monolayers were on average a fifth narrower than tunnelling spectra give on a substrate (which itself narrows them), and the ionisation energies of three dichalcogenides were within 0.15 eV of the usual values on a substrate, so that with the narrow gaps their affinities came out 0.4 to 0.6 eV too large, while wide-gap BN's ionisation energy was 1.5 eV too small. Those tests were all without HSE06."}, "notes": ["Energies are for each Å² that the layer has in the crystal.", "The layer's other figures leave out spin–orbit coupling.", "The layer was relaxed with about 14 Å of vacuum between its images, keeping its symmetry, and wasn't tested for distortions or unstable vibrations.", "The space group and the ground state are the bulk crystal's, as are the sizes of the errors in the later notes, though their warnings about the method hold for the layer too.", "The remaining notes are on the crystal's structure and ground state.", "The ground state's two gaps alone don't show whether spin–orbit coupling has inverted the bands.", "Without spin–orbit coupling, a narrow gap in r²SCAN+rVV10 of a compound of Sb, Te, Hg or Tl can be too wide as well as too narrow.", "With spin–orbit coupling a gap in r²SCAN+rVV10 is usually too narrow, unless the bands are inverted, so it needn't be nearer the real one than the gap without."], "caution": "Some of these results are doubtful; see the notes after them.", "structure": {"free_layer": {"layer_group_in_its_standard_setting": "c2/m11", "cell": {"a": 5.998, "b": 8.85, "gamma": 109.81}, "columns": ["element", "x", "y", "height_Å"], "atoms": [["Hg", 0.4294, 0.8589, -0.577], ["Hg", 0.5706, 0.1411, 0.577], ["Au", 0.0, 0.5, 0.0], ["Au", 0.5, 0.5, 0.0], ["Se", 0.2959, 0.5919, -1.769], ["Se", 0.704, 0.4081, 1.769]], "relaxed_in": "r²SCAN+rVV10"}, "bulk_crystal": {"cell": {"a": 6.383, "b": 6.246, "c": 8.072, "beta": 111.84}, "sites": [["Hg", "4i", 0.111, 0, 0.3926], ["Au", "4e", 0.25, 0.25, 0], ["Se", "4i", 0.4081, 0, 0.2479]], "relaxed_in": "r²SCAN+rVV10", "starting_structure": "a calculated one from the Alexandria database"}}, "values": {"exfoliation_energy_meV_per_Å2": null, "exfoliation_energy_without_relaxing_the_layer_meV_per_Å2": 36.0, "layer_band_gap_eV": null, "layer_spacing_in_the_crystal_Å": 2.46, "shortest_contact_between_layers_Å": 3.19}, "ground_state": {"method": "r²SCAN+rVV10", "program": "dft", "energy_above_hull_meV_per_atom": 63, "magnetic_order": "none"}, "notes_on_the_results": {"notes": ["The state of the free layer is in doubt, since its cell was still changing at our limit on its steps. So the relaxed layer's figures are unreliable, and none is given as a value. Its structure is given as its runs left it.", "Where the edges lie is less sure than the gap, since other valleys may come close.", "In HSE06, by the DFT code, at the same positions and without spin–orbit coupling, the layer's gap is 2.65 eV, direct or nearly so. The crystal's gap in HSE06 is 0.78 eV.", "In the DFT code's r²SCAN+rVV10, the layer's gap is 1.92 eV with spin–orbit coupling and 2.08 eV without.", "The shortest contact between the crystal's layers is Au–Au, which may be partly a chemical bond, unlike those in the van der Waals crystals of our tests.", "The remaining notes are on the crystal's structure and ground state.", "The crystal's relaxation began in space group P-1 with 6 atoms in the primitive cell, and ended within 0.03 Å of the higher symmetry of space group C2/m."]}, "run_times": {"this_property": ["r²SCAN+rVV10 single point, 8 runs (6 atoms): from 19 s (225 k-points) to 34 s (15 k-points, cell with vacuum) on 4 vCPUs (Intel Xeon), summing to 3.5 min.", "r²SCAN+rVV10 single point (6 atoms, 225 k-points): 11 s on 16 vCPUs (Intel Xeon).", "r²SCAN+rVV10 relaxation in a fixed cell, 8 runs (6 atoms, 15 k-points, cell with vacuum): from 9 s to 24 s (both of those: 5 steps) on 16 vCPUs, summing to 1.9 min.", "r²SCAN+rVV10 relaxation in a fixed cell, 3 runs (6 atoms, 15 k-points, cell with vacuum): from 27 s to 42 s (both of those: 5 steps) on 4 vCPUs (Intel Xeon), summing to 1.8 min.", "r²SCAN+rVV10 single point with band energies, 3 runs (6 atoms): from 14 s (12 k-points, bands at 38 k-points) to 21 s (16 k-points, bands at 38 k-points, cell with vacuum) on 16 vCPUs (Intel Xeon), summing to 51 s.", "r²SCAN+rVV10 single point with band energies, 2 runs (6 atoms): 25 s (16 k-points, bands at 15 k-points, cell with vacuum) and 44 s (12 k-points, bands at 25 k-points) on 4 vCPUs (Intel Xeon).", "HSE06 single point with band energies (6 atoms, 12 k-points, bands at 3 k-points): 28 s on 32 vCPUs (Intel Xeon).", "HSE06 single point with band energies (6 atoms, 120 k-points, bands at 2 k-points): 46 s on 16 vCPUs (Intel Xeon).", "r²SCAN+rVV10+SOC single point with band energies, 2 runs (6 atoms, 12 k-points): 16 s (bands at 10 k-points) and 40 s (with a search for the band edges over many further k-points) on 16 vCPUs (Intel Xeon).", "Together these used 1.9 vCPU-hours."]}}